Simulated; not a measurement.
{"guest": "O", "face": "tetragonal WSi₂(112)", "about": "O on the face and between the atoms under it. That bears on whether it gathers at the face of a growing film of WSi2, or is buried in it. The face was cut from the crystal with a = 3.23, c = 7.86 Å, with Si outermost. Its outer atoms shift off their symmetric places, in patterns that lie within 0.02 eV a cell of one another.", "coverage": "8 O atoms in the cell, or 9.7 on each nm². One goes under the face while the others stay on their sites.", "method": "Plane-wave PAW DFT in VASP 6.6.1, with its usual datasets at 450 eV. rev-vdW-DF2 made the structures, from the proposals of the learned potential PET-MAD. RPBE, BEEF-vdW and r²SCAN+rVV10 are single points on those, with all lengths scaled to each one's own lattice. The face is an ideal one, in a small cell with no other defect, and energies are electronic unless they say otherwise. The slab is W20Si48, 10.4 Å thick with its lowest 20 atoms held, in a cell of 0.83 nm² by 24 Å. Its k-mesh is 3×2 shifted for structures and 4×4 shifted for energies, which are extrapolated from a Gaussian smearing of 0.2 eV, and have a dipole correction. The slab's runs have no spin, and each state was tested for a magnet from one start in rev-vdW-DF2. Against rev-vdW-DF2's, lengths are +0.5% in RPBE, +0.0% in BEEF-vdW, -0.6% in r²SCAN+rVV10. A depth is measured from the surface that a ball of radius 4 Å traces as it rolls over the film's nuclei. An atom is on the face where that is negative, shallow down to 2.15 Å, and deep from there to 4.3 Å.", "search": "PET-MAD relaxed 64 layers on the lone atom's sites, and DFT 3 of them. The layer is the lowest whose atoms all stay apart and on the face. It was then lowered by 1 move of a single atom to a better site on the face. The atom that goes under is PET-MAD's most weakly bound, among those whose removal moves no other by over 0.9 Å, if there are any. PET-MAD relaxed 480 starts of that atom, on the face and under it, and found 140 minima that leave the other atoms on their sites. DFT relaxed the lowest few of each zone. A zone's state is the lowest that ended there. Any structure in which whole planes of the film had slid was set aside, even if lower, since these values are for the unfaulted film. PET-MAD then tried 96 bands between near minima, and 48 pushes of the atom. A top is the highest saddle that DFT converged on the lowest route that was found between two states, and was followed down on both sides. A route may begin at any site on the face whose depth is less than −0.8 Å, since moves along the face are taken to be easier. A lower state or route may exist, and a hop this near the face needn't have the bulk's barrier. Last, as a test, each buried state with a film atom over 0.6 Å off its clean site was shaken at random, by about 0.08 Å an atom, and relaxed again. One such shake can miss an unstable state.", "known_errors": ["Our check against measurements, mostly quoted ones, had only lone atoms in pure metals, with no halogen and only two on a lattice site. It added the interstitials' zero-point energies. For the deepest H's energy against the enthalpy of solution in the bulk, in 14 cases (H), rev-vdW-DF2 was off by a mean 0.11 eV (24% of their mean size), and by 21% in the changes between them, which met our mark. The first figure is 42% in RPBE, 52% in BEEF-vdW and 23% in r²SCAN+rVV10. For the face's state against the deepest, beside the enthalpy of segregation, in 15 cases (C, S, Si and H), rev-vdW-DF2 was off by a mean 0.29 eV (23% of their mean size), and by 56% in the changes between them, which missed our mark. The first figure is 25% in RPBE, 25% in BEEF-vdW and 30% in r²SCAN+rVV10. Those on a lattice site were off by 0.70 eV (50%) and 0.75 eV (79%), against measurements that we had marked beforehand as weak.", "For the barriers against measured ones, most of which are of diffusion in the bulk and were set beside the inner hop's, in 15 cases (C, H, N and O), rev-vdW-DF2 was off by a mean 0.24 eV (18% of their mean size), and by 34% in the changes between them, which missed our mark. The first figure is 17% in RPBE, 19% in BEEF-vdW and 19% in r²SCAN+rVV10.", "In random samples, the differences between a case's states and tops moved by a mean 0.01 eV (1% of their mean size) and at most 0.10 eV, in 174 cases, with two more k-points each way in rev-vdW-DF2. Lone atoms' formation energies then moved by a mean 0.01 eV (1% of their mean size) and at most 0.14 eV, in 171 cases. The Bader charges' grid wasn't tested.", "Our DFT code, a second code with its own datasets, differed on the energies between states and tops by a mean 0.02 eV (1% of their mean size) and at most 0.14 eV, in 122 cases, and in r²SCAN+rVV10 by a mean 0.02 eV (1% of their mean size) and at most 0.15 eV, in 122 cases. It didn't repeat the formation energies.", "On lattice sites, a larger slab moved those differences in rev-vdW-DF2 by a mean 0.11 eV (13% of their mean size) and at most 0.53 eV, in 18 cases, and the formation energies by a mean 0.09 eV (5% of their mean size) and at most 0.59 eV, in 20 cases.", "Between the atoms, a larger slab moved those differences in rev-vdW-DF2 by a mean 0.08 eV (4% of their mean size) and at most 0.37 eV, in 9 cases, and the formation energies by a mean 0.05 eV (4% of their mean size) and at most 0.20 eV, in 9 cases.", "With three times the starts, on the same potential, 1 of 119 states and 1 of 15 tops were new or over 0.05 eV lower."], "states": {"on the face": {"mean_formation_energy_eV": {"from": "H2O less H2, in the gas", "rev-vdW-DF2": -1.33, "RPBE": -0.93, "BEEF-vdW": -1.23, "r²SCAN+rVV10": -1.45, "range": "0.52 eV, 42% of their mean size", "signs": "agree"}, "in_rev-vdW-DF2": {"depth_Å": -1.32, "height_over_the_clean_face's_outermost_atoms_Å": 1.55, "nearest_neighbours_Å": {"Si": [1.68, 1.71]}, "nearest_other_guest_Å": 2.71, "bader_charge_e": -1.55, "largest_move_of_a_film_atom_Å": 1.5, "strain_energy_of_the_film_without_its_guests_on_the_structures_mesh_eV": 5.63, "wavenumbers_cm-1": "252 585 637", "it_and_its_neighbours_Å": "O 0.00 0.00 1.55; Si 0.71 1.00 0.40; Si 0.02 -1.45 0.65; O 2.79 -1.99 0.34; O -1.65 -1.82 0.43; O -2.01 1.95 1.46; O -4.26 2.57 0.36; O 0.26 2.67 0.45; O 0.65 -2.77 1.46; O -1.51 4.70 1.63"}}, "shallow": {"energy_over_that_on_the_face_eV": {"rev-vdW-DF2": 1.57, "RPBE": 1.86, "BEEF-vdW": 1.8, "r²SCAN+rVV10": 1.9, "range": "0.33 eV, 19% of their mean size", "signs": "agree"}, "in_rev-vdW-DF2": {"depth_Å": 0.38, "height_over_the_clean_face's_outermost_atoms_Å": -0.4, "nearest_neighbours_Å": {"Si": [1.78, 1.82], "W": [2.19]}, "nearest_other_guest_Å": 2.56, "bader_charge_e": -1.58, "largest_move_of_a_film_atom_Å": 1.44, "strain_energy_of_the_film_without_its_guests_on_the_structures_mesh_eV": 5.04, "wavenumbers_cm-1": "426 440 497", "it_and_its_neighbours_Å": "O 0.00 0.00 -0.40; Si -0.82 -0.34 -1.95; Si -0.23 1.80 -0.53; W 1.59 -1.28 -1.20; O -1.70 1.81 0.32; O 2.94 2.26 0.42; O -1.82 -3.37 1.37; O -4.14 -2.58 0.42; O 0.41 -2.38 0.46; O -3.98 0.96 1.19; O -1.60 -0.62 1.69"}}, "deep": {"energy_over_that_on_the_face_eV": {"rev-vdW-DF2": 4.12, "RPBE": 4.41, "BEEF-vdW": 4.52, "r²SCAN+rVV10": 4.67, "range": "0.55 eV, 12% of their mean size", "signs": "agree"}, "in_rev-vdW-DF2": {"depth_Å": 3.51, "height_over_the_clean_face's_outermost_atoms_Å": -4.07, "nearest_neighbours_Å": {"Si": [1.71, 1.92, 2.01], "W": [2.03]}, "nearest_other_guest_Å": 4.83, "bader_charge_e": -1.63, "largest_move_of_a_film_atom_Å": 1.48, "strain_energy_of_the_film_without_its_guests_on_the_structures_mesh_eV": 6.15, "wavenumbers_cm-1": "275 423 707", "it_and_its_neighbours_Å": "O 0.00 0.00 -4.07; Si 0.41 1.58 -4.57; Si -1.90 0.14 -3.81; Si 0.34 -0.98 -5.80; W 0.75 -1.07 -2.51; O 3.77 -1.16 0.38; O -0.84 -1.04 0.57; O -0.71 2.71 1.46; O -3.00 3.41 0.41; O 1.51 3.78 0.57; O 1.56 -2.14 1.18; O 4.07 -3.57 1.69"}}}, "barriers": {"rates": "By transition-state theory for one atom, at kT/h over the highest in free energy of the top and the two states, with no tunnelling or count of equivalent paths. Only that atom vibrates, harmonically and as in rev-vdW-DF2, with modes under 50 cm⁻¹ raised to that. At a top it has the two modes across its own motion.", "°C": [200, 300, 400], "from the face to the shallow state": {"route": "PET-MAD's route has 2 saddles, of which DFT tried the highest 1. DFT tried the tops of 3 routes.", "inward": {"barrier_eV": {"rev-vdW-DF2": 1.72, "RPBE": 2.03, "BEEF-vdW": 1.97, "r²SCAN+rVV10": 2.11, "range": "0.39 eV, 20% of their mean size"}, "rev-vdW-DF2_zero_point_change_to_the_top_eV": -0.04, "rev-vdW-DF2_prefactor_at_300_°C_per_s": "7.6e+12", "log10_rate_constant_per_s": {"rev-vdW-DF2": [-5.1, -2.0, 0.3], "RPBE": [-8.4, -4.7, -2.0], "BEEF-vdW": [-7.8, -4.2, -1.6], "r²SCAN+rVV10": [-9.3, -5.4, -2.6], "range": [4.2, 3.4, 2.9]}}, "outward": {"barrier_eV": {"rev-vdW-DF2": 0.15, "RPBE": 0.17, "BEEF-vdW": 0.17, "r²SCAN+rVV10": 0.22, "range": "0.07 eV, 39% of their mean size"}, "rev-vdW-DF2_zero_point_change_to_the_top_eV": -0.03, "rev-vdW-DF2_prefactor_at_300_°C_per_s": "8.3e+12", "log10_rate_constant_per_s": {"rev-vdW-DF2": [11.6, 11.8, 12.0], "RPBE": [11.3, 11.6, 11.9], "BEEF-vdW": [11.4, 11.7, 11.9], "r²SCAN+rVV10": [10.9, 11.3, 11.5], "range": [0.7, 0.5, 0.5]}}, "top_in_rev-vdW-DF2": {"depth_Å": 0.25, "height_over_the_clean_face's_outermost_atoms_Å": -0.16, "nearest_neighbours_Å": {"Si": [1.82, 1.96, 2.05], "W": [2.24]}, "nearest_other_guest_Å": 2.59, "bader_charge_e": -1.58, "largest_move_of_a_film_atom_Å": 1.45, "strain_energy_of_the_film_without_its_guests_on_the_structures_mesh_eV": 5.12, "wavenumbers_cm-1": "403 493", "it_and_its_neighbours_Å": "O 0.00 0.00 -0.16; Si -0.45 1.72 -0.54; Si 1.61 0.63 0.75; Si -0.94 -0.46 -1.93; W 1.38 -1.42 -1.20; O -1.92 1.70 0.32; O 2.68 2.02 0.36; O -2.01 -3.49 1.38; O -4.32 -2.70 0.41; O 0.20 -2.51 0.44; O -4.20 0.82 1.17; O -1.82 -0.74 1.69"}, "minima_on_its_two_sides_in_rev-vdW-DF2": {"outer": {"is": "on the face", "depth_Å": -0.13, "eV_against_the_top_on_the_structures_mesh": -0.83}, "inner": {"is": "shallow", "depth_Å": 0.37, "eV_against_the_top_on_the_structures_mesh": -0.15}}}, "from the shallow state to the deep state": "Unknown, which doesn't show that it's high. The search with the potential found no route."}, "doubts": ["Some of these results are doubtful; see the notes after them."], "notes_on_the_results": {"doubts": ["The layer has rebuilt the face, with one of the film's atoms 1.5 Å off its clean site. The film's sites are counted from that form, and other such forms may be lower.", "The shallow state isn't the lowest that was found. A structure with a further guest on another site lies 0.98 eV lower, in rev-vdW-DF2 on the structures' mesh, and such structures weren't sought for themselves."]}, "run_times": ["rev-vdW-DF2 single points on a crystal at several volumes in VASP (3 atoms): 327 s on 16 vCPUs (Intel Xeon).", "RPBE single points on a crystal at several volumes in VASP (3 atoms): 76 s on 16 vCPUs (Intel Xeon).", "BEEF-vdW single points on a crystal at several volumes in VASP (3 atoms): 552 s on 16 vCPUs (AMD EPYC).", "r²SCAN+rVV10 single points on a crystal at several volumes in VASP (3 atoms): 250 s on 16 vCPUs (AMD EPYC).", "a search with the learned potential PET-MAD, 10 runs (68 to 76 atoms): 28 to 5,251 s each on 16 vCPUs (AMD EPYC, Intel Xeon).", "rev-vdW-DF2 relaxation of a slab in VASP, with the learned potential PET-MAD choosing the steps, 22 runs (68 to 76 atoms): 348 to 1,757 s each on 16 vCPUs (AMD EPYC, Intel Xeon).", "rev-vdW-DF2 single point on a slab in VASP, with Bader's charges by critic2, 9 runs (68 to 76 atoms): 512 to 883 s each on 16 vCPUs (AMD EPYC, Intel Xeon).", "RPBE, BEEF-vdW and r²SCAN+rVV10 single points on a slab in VASP, 5 runs (68 to 76 atoms): 2,189 to 5,494 s each on 16 vCPUs (AMD EPYC, Intel Xeon).", "rev-vdW-DF2 test for spin in VASP (68 atoms): 1,015 s on 16 vCPUs (AMD EPYC).", "rev-vdW-DF2 test for spin, force constants of a guest, and single point without it in VASP, 4 runs (76 atoms): 1,731 to 4,094 s each on 16 vCPUs (AMD EPYC, Intel Xeon).", "rev-vdW-DF2 search for a saddle in VASP, with the learned potential PET-MAD choosing the steps, 5 runs (76 atoms): 1,221 to 2,357 s each on 16 vCPUs (AMD EPYC, Intel Xeon).", "rev-vdW-DF2 relaxations from a saddle's two sides in VASP, with the learned potential PET-MAD choosing the steps, 2 runs (76 atoms): 1,651 to 1,738 s each on 16 vCPUs (AMD EPYC, Intel Xeon).", "rev-vdW-DF2 band between two minima in VASP, with the learned potential PET-MAD choosing the steps (76 atoms): 6,741 s on 32 vCPUs (Intel Xeon).", "rev-vdW-DF2 relaxation of a molecule, and its single points in four functionals, in VASP, 2 runs (2 to 3 atoms): 132 to 209 s each on 16 vCPUs (AMD EPYC)."]}